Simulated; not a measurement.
{"material": "amorphous Ta₇₁Y₂₉ oxide", "nominal_atomic_percent": {"O": 68.85, "Ta": 22.12, "Y": 9.03}, "how_its_cells_were_made": "The learned potential PET-MAD-S 1.6 cooled 6 melts of about 100 atoms (starting temperature 4300 to 4500 K) at 95 to 98 K/ps, with its pressure corrected to DFT's, to 45% of their starting temperature, and then to 300 K in a few ps. VASP, in r²SCAN+rVV10 without spin, then relaxed each glass's atoms and volume at 0 K. Springs kept the hot anions from pairing. So fast a quench leaves more disorder than a real glass has, and the composition may really crystallise or unmix.", "cell": "Number 4 of 6. One cell's values scatter about the glass's.", "atoms_in_the_cell": {"O": 66, "Ta": 21, "Y": 9}, "structure": {"method": "A learned potential's quench, last relaxed in r²SCAN+rVV10 by our DFT code.", "cubic_cell_side_angstrom": 10.934, "positions_angstrom": {"O": [[7.12, 9.69, 3.51], [10.93, 2.31, 4.35], [8.88, 7.15, 2.84], [7.1, 10.32, 8.58], [3.51, 0.06, 7.38], [9.68, 2.39, 1.6], [3.63, 5.75, 2.93], [7.84, 2.95, 5.63], [1.49, 10.5, 3.01], [10.54, 8.28, 5.65], [8.34, 3.77, 8.0], [4.86, 6.8, 0.31], [5.43, 4.54, 8.06], [9.81, 9.97, 3.63], [3.74, 2.78, 2.33], [7.35, 8.31, 0.06], [8.13, 1.25, 3.57], [7.19, 5.76, 1.52], [2.37, 8.69, 5.08], [5.72, 0.03, 0.37], [7.85, 9.05, 5.8], [3.1, 8.37, 1.6], [0.65, 5.49, 9.56], [9.5, 6.62, 7.93], [6.02, 4.56, 3.93], [0.78, 0.06, 9.49], [0.81, 10.78, 5.78], [5.94, 4.52, 10.6], [8.34, 5.59, 10.1], [1.34, 6.6, 7.12], [1.38, 2.58, 10.57], [6.04, 7.29, 3.64], [4.43, 0.16, 2.67], [3.06, 1.39, 5.14], [5.28, 2.29, 4.67], [8.81, 10.73, 0.37], [2.91, 0.33, 0.46], [3.02, 4.76, 0.13], [9.79, 9.25, 8.33], [0.73, 7.78, 3.2], [7.47, 1.93, 10.03], [0.04, 4.41, 7.28], [8.37, 4.05, 3.09], [9.52, 1.0, 8.68], [3.69, 5.43, 6.19], [10.25, 7.99, 0.72], [6.4, 2.45, 1.86], [3.41, 5.81, 8.75], [10.15, 4.96, 1.24], [9.35, 0.41, 6.27], [5.4, 1.81, 7.46], [4.36, 2.35, 10.42], [2.87, 3.4, 8.42], [4.7, 9.75, 5.5], [10.05, 3.53, 10.18], [1.96, 3.71, 5.72], [6.28, 6.93, 8.84], [1.0, 1.66, 7.47], [6.04, 7.35, 6.31], [1.38, 6.23, 1.08], [3.95, 8.04, 7.68], [10.71, 5.27, 3.74], [1.19, 3.64, 2.07], [1.41, 9.28, 7.84], [8.22, 6.02, 5.14], [6.71, 0.4, 5.71]], "Ta": [[4.9, 6.27, 7.48], [4.36, 4.17, 9.66], [0.6, 9.21, 4.43], [2.04, 4.86, 7.35], [3.3, 6.45, 1.32], [4.77, 1.68, 1.34], [6.72, 6.57, 10.74], [2.96, 9.26, 6.78], [1.32, 1.8, 5.64], [7.07, 2.8, 4.03], [4.87, 0.89, 6.0], [2.96, 10.21, 1.96], [10.6, 6.72, 2.04], [9.6, 4.77, 8.75], [8.44, 10.75, 4.73], [0.93, 4.31, 0.19], [7.24, 0.12, 10.29], [7.37, 5.88, 3.52], [10.47, 3.5, 2.92], [6.19, 8.69, 4.89], [10.76, 10.79, 7.79]], "Y": [[7.71, 1.74, 7.51], [7.82, 8.28, 7.87], [8.52, 9.09, 1.77], [3.8, 3.98, 4.21], [10.32, 6.12, 5.76], [7.98, 3.74, 0.64], [10.37, 1.35, 10.67], [2.64, 1.29, 9.25], [0.34, 7.65, 8.86]]}}, "density": {"method": "The volume that VASP's r²SCAN+rVV10 gave after the learned potential's quench.", "known_error": "It was 4% from the measured density (root mean square) in 45 oxide glasses and dense films.", "g_per_cm3": 7.18}, "thermal_conductivity": {"method": "Calculated by the harmonic theory of Allen and Feldman, in r²SCAN+rVV10 without spin, by our plane-wave PAW DFT code. That relaxed the cell's atoms again at its volume, to 0.003 eV/Å, and found its force constants by perturbation theory, at 500 eV and Γ. They were interpolated to 4×4×4 wavevectors, with the long-ranged forces of the Born charges. A mode's diffusivity sums its couplings to the others by the heat flux, and we gave that sum's delta function a Gaussian's standard deviation of 1.1 meV, which is four spacings of the lower half of the modes. The modes have Bose–Einstein statistics, and the structure is frozen at every temperature. Anharmonicity, the long free paths of sound waves, any electrons' heat and a film's interfaces are left out.", "known_error": "It usually reads low, and it failed its check on films. For about 55 bulk oxide glasses at room temperature, it gave a median 0.8 of the measured value, and 0.65 to 1.1 for eight in ten. About a quarter of those were measured as diffusivities, which we multiplied by our own heat capacities. For 19 oxide and nitride films the median was 0.8 too, but that range was 0.5 to 1.6, and it predicted the changes between one laboratory's films no better than assuming none. In–Zn and In–Ga–Zn oxides read 0.45 to 0.75, and no oxide of Hf or Zr could be checked. Other temperatures are nearly unchecked, and the cold values can be much lower still, as Si₃N₄'s was at 100 K.", "at_300_k_w_per_m_k": 0.736, "along_x_y_and_z_at_300_k_w_per_m_k": [0.761, 0.77, 0.677], "by_temperature_w_per_m_k": {"100 K": 0.38, "150 K": 0.515, "200 K": 0.613, "250 K": 0.684, "300 K": 0.736, "400 K": 0.802, "500 K": 0.84, "600 K": 0.863}}, "dielectric_response": {"method": "Perturbation theory in r²SCAN+rVV10 by our DFT code, on a shifted 2×2×2 mesh, with the ions' part from the harmonic modes at Γ. One soft mode can dominate that part in a cell.", "known_error": "These weren't themselves checked against measurements. In 356 oxide cells both constants were a median 2% above those of a method in VASP, whose static constant erred by about 25% against measured oxides. That one was 1.6 to 1.8 times too high for five of nine films with much La or Zr, and only 0.4 to 0.6 of the four highest measured constants, those of Nb₂O₅, SrTa₂O₆, LaLuO₃ and a bismuth borate.", "electronic_dielectric_constant": 4.13, "static_dielectric_constant": 18.7, "mean_born_charges_e": {"O": -2.4, "Ta": 5.79, "Y": 4.1}}, "run_times": ["r²SCAN+rVV10 relaxation, perturbation theory with a field and Allen–Feldman sums in our DFT code (96 atoms): 494 s on 16 vCPUs (AMD EPYC)."]}